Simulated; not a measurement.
{"material": "amorphous Ge₃₂Te₅₀Se₁₃S₅", "nominal_atomic_percent": {"Ge": 32.0, "S": 5.0, "Se": 13.0, "Te": 50.0}, "how_its_cells_were_made": "A learned potential (a NEP) cooled 6 melts of about 100 atoms (starting temperature 1200 K) at 0.7 K/ps, under 0.3 GPa, and another, PET-MAD, annealed them. VASP, in r²SCAN+rVV10 without spin, then relaxed each glass's atoms and volume at 0 K. The melts were cooled under a load, which was chosen to bring six trial glasses near their measured densities. So fast a quench leaves more disorder than a real glass has, and the composition may really crystallise or unmix.", "cell": "Number 6 of 6. One cell's values scatter about the glass's.", "atoms_in_the_cell": {"Ge": 32, "S": 5, "Se": 13, "Te": 50}, "structure": {"method": "A learned potential's quench, last relaxed in r²SCAN+rVV10 by our DFT code.", "cubic_cell_side_angstrom": 14.891, "positions_angstrom": {"Ge": [[7.14, 9.01, 13.27], [0.9, 3.26, 8.82], [5.92, 8.14, 2.35], [9.76, 12.53, 0.68], [3.43, 2.97, 8.96], [8.21, 0.54, 0.13], [3.62, 14.88, 1.17], [5.65, 2.01, 5.45], [0.68, 9.5, 2.84], [6.55, 0.66, 3.53], [6.36, 5.82, 4.61], [11.3, 6.88, 0.45], [12.47, 3.37, 12.54], [11.72, 11.76, 5.61], [13.82, 0.2, 10.43], [1.03, 1.9, 5.61], [12.47, 9.89, 13.37], [5.45, 5.43, 11.55], [8.16, 13.4, 11.98], [0.99, 0.65, 14.08], [0.88, 2.33, 2.38], [10.42, 0.67, 5.11], [3.25, 1.79, 13.33], [0.86, 9.96, 11.38], [9.1, 5.75, 12.42], [4.32, 12.4, 9.11], [5.84, 5.63, 8.47], [11.74, 14.54, 13.57], [9.32, 9.79, 7.67], [0.08, 8.3, 14.43], [2.33, 6.57, 9.45], [13.24, 8.73, 5.43]], "S": [[14.43, 10.4, 14.73], [7.55, 13.34, 0.5], [5.0, 4.06, 4.78], [4.56, 14.89, 14.06], [13.15, 10.5, 6.79]], "Se": [[12.99, 7.33, 13.48], [12.01, 4.86, 10.65], [13.46, 10.31, 11.08], [4.61, 7.4, 4.21], [14.48, 1.76, 7.48], [10.25, 12.59, 13.0], [10.53, 0.54, 0.64], [12.53, 11.93, 3.39], [9.64, 10.62, 5.47], [1.47, 13.87, 0.92], [3.61, 5.66, 7.56], [5.97, 7.31, 10.15], [1.57, 8.08, 12.6]], "Te": [[0.02, 5.7, 8.63], [6.43, 3.56, 10.03], [0.18, 2.49, 11.24], [9.66, 8.25, 12.04], [6.81, 5.39, 13.72], [3.41, 1.19, 6.69], [3.42, 10.52, 14.89], [10.26, 11.27, 9.56], [7.84, 6.33, 2.54], [0.77, 4.13, 4.3], [0.92, 8.12, 5.22], [6.86, 10.54, 2.43], [11.77, 14.06, 6.8], [4.72, 10.5, 10.9], [3.12, 10.14, 5.86], [7.79, 6.15, 6.8], [12.23, 1.85, 3.68], [10.69, 4.16, 3.23], [14.51, 13.62, 12.74], [3.37, 2.54, 1.63], [9.47, 4.32, 10.25], [11.33, 1.11, 11.37], [6.75, 9.26, 7.22], [10.41, 4.47, 14.31], [0.57, 0.12, 3.79], [1.73, 12.44, 6.03], [12.91, 5.79, 2.44], [2.89, 5.0, 11.58], [10.78, 7.75, 8.46], [3.33, 10.51, 2.85], [7.09, 2.35, 1.65], [11.59, 6.78, 6.03], [7.78, 1.07, 12.53], [5.34, 14.61, 9.98], [8.73, 9.65, 0.53], [7.28, 1.47, 7.45], [12.41, 9.36, 3.0], [5.65, 11.85, 6.88], [14.21, 2.48, 0.26], [1.67, 12.53, 8.85], [4.78, 13.67, 3.14], [1.0, 7.12, 1.6], [9.38, 2.77, 6.25], [8.53, 13.99, 4.21], [2.07, 9.26, 9.13], [2.13, 12.23, 12.03], [8.59, 13.45, 9.4], [6.18, 11.8, 12.94], [4.65, 8.04, 0.01], [2.82, 0.81, 10.69]]}}, "density": {"method": "The volume that VASP's r²SCAN+rVV10 gave after the learned potential's quench.", "known_error": "It was about 4% under the measured density in 32 chalcogenide glasses and films.", "g_per_cm3": 4.97}, "thermal_conductivity": {"method": "Calculated by the harmonic theory of Allen and Feldman, in r²SCAN+rVV10 without spin, by our plane-wave PAW DFT code. That relaxed the cell's atoms again at its volume, to 0.003 eV/Å, and found its force constants by perturbation theory, at 300 eV and Γ. They were interpolated to 4×4×4 wavevectors, with the long-ranged forces of the Born charges. A mode's diffusivity sums its couplings to the others by the heat flux, and we gave that sum's delta function a Gaussian's standard deviation of 0.33 meV, which is four spacings of the lower half of the modes. The modes have Bose–Einstein statistics, and the structure is frozen at every temperature. Anharmonicity, the long free paths of sound waves, any electrons' heat and a film's interfaces are left out.", "known_error": "It usually reads low, and it failed its check on changes. For about 35 chalcogenide glasses and films at room temperature, it gave a median of about 0.75 of the measured value, and 0.6 to 1.15 for eight in ten. Most bulk selenides read about 0.7, as did Ge₂Sb₂Te₅, the best-measured film, while one laboratory's films and two Te-rich glasses mostly read high. It followed the changes among bulk Ge–Ga–Se glasses, but among like tellurides it did worse than assuming none. Other temperatures are unchecked, and many such glasses soften or crystallise below 600 K.", "at_300_k_w_per_m_k": 0.125, "along_x_y_and_z_at_300_k_w_per_m_k": [0.132, 0.114, 0.128], "by_temperature_w_per_m_k": {"100 K": 0.117, "150 K": 0.121, "200 K": 0.123, "250 K": 0.124, "300 K": 0.125, "400 K": 0.125, "500 K": 0.125, "600 K": 0.125}}, "dielectric_response": {"method": "Perturbation theory in r²SCAN+rVV10 by our DFT code, on one shifted k-point, with the ions' part from the harmonic modes at Γ. One soft mode can dominate that part in a cell.", "known_error": "These weren't checked against measurements, and defect levels in a quenched cell's gap can inflate them. In 99 chalcogenide cells the electronic constant was a median 6% above that of a method in VASP, and the static one 9%. In this cell, the program warned that the k-points may be too few for this response.", "electronic_dielectric_constant": 14.3, "static_dielectric_constant": 28.1, "mean_born_charges_e": {"Ge": 2.14, "S": -2.01, "Se": -1.84, "Te": -0.69}}, "run_times": ["r²SCAN+rVV10 relaxation, perturbation theory with a field and Allen–Feldman sums in our DFT code (100 atoms): 2,643 s on 16 vCPUs (AMD EPYC)."]}